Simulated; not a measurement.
{"formula": "Ba2CaCuGa2F14", "space_group": "C2/c", "property": "band gap", "method": {"name": "HSE06, without phonons or spin–orbit coupling", "program": "dft", "known_error": "In our tests on 44 magnetic insulators of 3d metals, HSE06 missed the measured gap, mostly an edge of absorption, by 0.7 eV on average, and was usually too wide."}, "notes": ["Excitations within a partly filled d shell can absorb light far below this gap.", "Coordinates of k are in the reciprocal axes of the conventional cell.", "The remaining notes are on the crystal's structure and ground state.", "r²SCAN can choose the wrong magnetic order, or give one to a crystal that really has none."], "caution": "The crystal's structure or ground state is in some doubt; see the notes after the results.", "structure": {"cell": {"a": 13.759, "b": 5.327, "c": 14.685, "beta": 91.78}, "sites": [["Ba", "8f", 0.1908, 0.4356, 0.1206], ["Ca", "4e", 0, 0.9189, 0.25], ["Cu", "4a", 0, 0, 0], ["Ga", "8f", 0.1203, 0.4767, 0.3758], ["F", "8f", 0.0073, 0.4335, 0.6548], ["F", "8f", 0.0552, 0.059, 0.1158], ["F", "8f", 0.0846, 0.2933, 0.481], ["F", "8f", 0.1221, 0.2043, 0.2945], ["F", "8f", 0.1336, 0.2338, 0.9529], ["F", "8f", 0.1583, 0.3042, 0.7778], ["F", "8f", 0.2492, 0.0822, 0.5933]], "relaxed_in": "r²SCAN", "starting_structure": "a calculated one from the Materials Project"}, "values": {"band_gap_eV": 5.21, "gap_type": "direct", "valence_top_at": "zone-boundary point k = (1, 0, 0)", "conduction_bottom_at": "zone-boundary point k = (1, 0, 0)", "least_direct_gap_eV": 5.21, "sizes_of_the_largest_moments_within_atomic_spheres_μB": {"Cu": 0.82}}, "ground_state": {"method": "r²SCAN", "program": "dft", "energy_above_hull_meV_per_atom": 0, "band_gap_eV": 1.77, "magnetic_order": "ferromagnetic", "kind_of_order_is_decided_in_this_method": false}, "notes_on_the_results": {"notes": ["Both edges belong to the minority spin.", "The remaining notes are on the crystal's structure and ground state.", "The magnetic order is undecided, since the lowest states are too close to rank with confidence."]}, "run_times": {"this_property": ["HSE06 single point with band energies (40 atoms, 15 k-points, bands at 5 k-points, spin-polarised): 56 s on 32 vCPUs (AMD EPYC)."]}}